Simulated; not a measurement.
{"formula": "Ce2Fe12P7", "space_group": "P-6", "property": "magnetic ground state among collinear orders", "method": {"name": "r²SCAN", "program": "dft", "known_error": "On compounds of Ce, Yb and the actinides in our tests, it told rightly whether a magnet has a net moment or is an antiferromagnet in 29 of 41, and gave moments to 30 of 43 that have no magnetic order. Its competing phases and elements may have used any of our builds. Put on one zero, their energies agreed within 0.13 meV per atom in nine of ten, but about one magnetic run in fifty ended in another state."}, "notes": ["The moments are spins alone, and a site's is that within a sphere whose radius is about 0.4 of its atom's shortest bond.", "A label such as Ce1 counts that element's sites, in the structure's order.", "Moments that are too large can reverse the polarisation's sign, as they do in iron.", "r²SCAN leaves the 4f electron of trivalent Ce at the Fermi level, which can make an insulator a metal. A partly filled 4f shell has several states in r²SCAN, and a calculation can end in one that is up to 0.1 eV per atom above the lowest. r²SCAN puts the magnetic metals Cr, Fe and Co too low in energy beside many of their compounds, so one that has been made can seem unstable, most of all where that element is among its competing phases.", "In our tests r²SCAN made most magnetic metals' net moments too large, a few by over half. A weak moment can be several times too large, and even a large one may not be real.", "The moment on Ce is the spin alone, without the orbital moment, which opposes the spin and is usually larger."], "caution": "Some of these results are doubtful; see the notes after them.", "structure": {"cell": {"a": 8.994, "c": 3.74}, "sites": [["Ce", "1a", 0, 0, 0], ["Ce", "1d", "1/3", "2/3", 0.5], ["Fe", "3j", 0.0888, 0.3937, 0], ["Fe", "3j", 0.3893, 0.2084, 0], ["Fe", "3k", 0.0471, 0.7649, 0.5], ["Fe", "3k", 0.5517, 0.1209, 0.5], ["P", "1e", "2/3", "1/3", 0], ["P", "3j", 0.0781, 0.6425, 0], ["P", "3k", 0.2647, 0.0399, 0.5]], "relaxed_in": "r²SCAN", "starting_structure": "a calculated one from the Materials Project"}, "values": {"magnetic_order": "ferrimagnetic", "kind_of_order_is_decided_in_this_method": false, "net_moment_μB_per_formula_unit": 0.31, "magnetisation_T": 0.014, "site_moments_μB": {"Ce1": 0.24, "Ce2": -0.39, "Fe1": 1.35, "Fe2": 1.55, "Fe3": -0.32, "Fe4": -2.47, "P2": -0.03}, "spin_polarisation_at_fermi_level_percent": -47, "list_of_orders": [{"order": "the ground state's order (spins opposed in none of the Fe1–Fe2 pairs at 2.39 Å, none of the Fe3–Fe4 pairs at 2.60 Å, all of the Fe2–Fe3 pairs at 2.60 Å and all of the Ce2–Fe1 pairs at 2.99 Å)", "energy_meV_per_magnetic_atom": 0}, {"order": "spins opposed in none of the Fe1–Fe2 pairs at 2.39 Å, half of the Fe3–Fe4 pairs at 2.60 Å and half of the Fe2–Fe3 pairs at 2.60 Å (0.1 μB on Ce and 0.3 to 2.5 μB on only 11/12 of the Fe)", "energy_meV_per_magnetic_atom": 1.8}, {"order": "spins opposed in none of the Fe1–Fe2 pairs at 2.39 Å, 2/3 of the Fe3–Fe4 pairs at 2.60 Å, all of the Fe2–Fe3 pairs at 2.60 Å and 2/3 of the Ce2–Fe1 pairs at 2.99 Å (0.2 μB on only half of the Ce)", "energy_meV_per_magnetic_atom": 41}, {"order": "spins opposed in all of the Fe1–Fe2 pairs at 2.39 Å, 2/3 of the Fe3–Fe4 pairs at 2.60 Å, 1/3 of the Fe2–Fe3 pairs at 2.60 Å and 2/3 of the Ce2–Fe1 pairs at 2.99 Å", "energy_meV_per_magnetic_atom": 119}]}, "ground_state": {"method": "r²SCAN", "program": "dft", "energy_above_hull_meV_per_atom": 38}, "notes_on_the_results": {"notes": ["By their coarse meshes of k-points, the list's energies can be several meV off.", "The polarisation is averaged over about 0.1 eV, and is negative since it favours the minority spin.", "The magnetic order is undecided, since the lowest states are too close to rank with confidence. One of them has opposed spins and no net moment, and the values are for another. Spins are parallel out to 2.39 Å, and opposed in all of the Fe2–Fe4 pairs at 2.70 Å and in all at 2.72 Å. That leaves out the Fe atoms with smaller moments.", "This is the lowest state found from 87 collinear starts. The list's distances and energies, per magnetic atom, are from rougher runs with fewer k-points, on the structure relaxed from parallel spins. Some spins of a parallel start turned over by themselves, so there is no relaxed parallel state to compare with. The list leaves out further states, from +43 up. The atoms that count as magnetic here are 3/4 of the Fe."]}}